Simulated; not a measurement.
{"material": "amorphous Hf₇₆Zr₁₁Si₇Ti₆ oxide", "family": "amorphous high-κ oxides", "design": {"base": "Hf", "second": "Si", "second_percent": 7, "third": "Zr", "third_percent": 11, "fourth": "Ti", "fourth_percent": 6, "nitrogen": 0}, "nominal_atomic_percent": {"Hf": 25.33, "O": 66.67, "Si": 2.33, "Ti": 2.0, "Zr": 3.67}, "method": "One cell of this glass, which learned potentials quenched from the melt and DFT then relaxed. One cell's values scatter about the glass's. Springs kept the hot anions from pairing. So fast a quench leaves more disorder than a real glass has, and the composition may really crystallise or unmix. VASP then calculated the cells in r²SCAN+rVV10 at one k-point, without spin. A cell counts as relaxed if no force is over 0.15 eV/Å. A learned potential proposes how the ions follow a strain or a field, and directions in which it slides are pinned. That can leave one cell's modulus a fifth too high. The moduli are Voigt's averages, an upper bound. Neighbours are counted within 1.32 times the cation's usual distance to its three nearest anions, and their means are over the cations. The mean bond length averages each kind of bond's median. The formation energy is from the elements' crystals and molecules, whose runs had their own cutoff and k-meshes, with no correction. The electrons' responses are plain r²SCAN's. The spectrum is of independent electrons on a finer mesh, with the empty bands raised by HSE06's shift. Tauc's line is fitted where α is 30,000 to 200,000 per cm, and no gap is given where it ends well below the cells' lowest transitions. The index is at 633 nm, from ε∞ in a finite field, with that spectrum's dispersion.", "check_against_measurements": {"summary": "Against measurements on dense films and bulk glasses of oxides and oxynitrides, this method's mean error, and its root-mean-square error in a change, were: density 1% low and 5% (45 cases); Young's modulus 18% low and 21% (29 cases); index 1% high and 3% (34 cases); dielectric constant κ 3% low and 37% (76 cases); Tauc gap 13% low and 23% (31 cases, and 1 with no value). Over amorphous materials of all sorts, they were 1% high and 2% for 50 bond lengths, and 1% high and 13% for 53 coordination numbers. No formation energy or thermal conductivity was compared.", "properties": {"density": {"bar": "met", "least_change_taken_as_resolved": "12%"}, "Young's modulus": {"bar": "missed, with an error in a change of 21% (23% among films), against a bar of 11% and 64% for predicting no change", "least_change_taken_as_resolved": "26%"}, "refractive index": {"bar": "missed, with an error in a change of 4.1% among films, against a bar of 3.5% and 19% for predicting no change", "least_change_taken_as_resolved": "7%"}, "dielectric constant κ": {"bar": "missed, with an error in a change of 37% (45% among films), against a bar of 15% and 90% for predicting no change", "least_change_taken_as_resolved": "57%"}, "Tauc gap": {"bar": "missed, with an error in a change of 23%, against a bar of 9% and 39% for predicting no change", "least_change_taken_as_resolved": "26%"}, "mean bond length": {"bar": "missed, with an error in a change of 2.7% among films, against a bar of 2% and 22% for predicting no change", "least_change_taken_as_resolved": "4%"}, "mean coordination number": {"bar": "missed, with an error in a change of 13% (15% among films), against a bar of 10% and 69% for predicting no change", "least_change_taken_as_resolved": "17%"}}}, "atoms_in_the_cell": {"Hf": 25, "O": 66, "Si": 2, "Ti": 2, "Zr": 4}, "density_g_per_cm3": 8.624, "youngs_modulus_gpa": 157.065, "mean_coordination": 6.515, "mean_bond_length_angstrom": 2.099, "formation_energy_ev_per_atom": -3.657, "bulk_modulus_gpa": 143.136, "shear_modulus_gpa": 59.625, "failures": [], "structure_from_the_learned_potential": {"cubic_cell_side_angstrom": 10.536, "positions_angstrom": {"Hf": [[1.161, 0.485, 8.102], [2.168, 6.554, 0.978], [8.593, 7.961, 2.992], [8.874, 0.879, 9.595], [5.924, 3.166, 5.872], [0.752, 0.261, 4.874], [9.548, 2.963, 6.297], [9.114, 6.855, 0.038], [2.719, 2.639, 5.928], [1.069, 2.124, 0.516], [8.919, 0.99, 2.389], [6.127, 2.508, 1.085], [0.933, 5.115, 8.77], [6.739, 8.407, 8.932], [3.093, 6.069, 5.794], [10.354, 6.15, 5.205], [0.983, 3.924, 3.49], [4.163, 4.65, 2.916], [3.9, 8.28, 3.494], [1.317, 9.543, 1.846], [8.163, 0.172, 6.264], [3.751, 1.01, 3.108], [10.463, 8.166, 7.866], [5.419, 5.534, 8.135], [3.377, 8.152, 9.049]], "O": [[2.931, 4.171, 4.568], [7.639, 6.56, 4.569], [8.012, 6.245, 1.887], [6.074, 4.554, 1.662], [7.283, 8.213, 0.371], [8.676, 7.951, 8.899], [0.796, 1.765, 6.533], [5.253, 9.657, 9.857], [0.326, 7.002, 9.546], [1.849, 9.022, 8.055], [2.207, 0.831, 1.507], [4.364, 2.049, 4.855], [4.662, 4.687, 6.438], [10.18, 9.963, 8.952], [7.849, 2.763, 2.406], [5.221, 7.132, 9.624], [2.573, 1.29, 9.258], [9.212, 1.23, 4.84], [3.879, 6.807, 7.523], [6.873, 4.07, 7.678], [9.694, 4.33, 7.787], [2.335, 3.943, 7.619], [7.834, 2.799, 10.014], [4.296, 6.392, 4.166], [0.048, 2.694, 2.155], [4.255, 2.251, 7.44], [9.756, 4.924, 10.191], [5.138, 1.891, 9.947], [8.849, 1.574, 7.583], [10.282, 9.789, 6.402], [10.09, 0.55, 0.783], [5.859, 7.927, 2.462], [2.065, 4.844, 2.1], [0.075, 1.938, 9.302], [2.604, 6.275, 9.586], [10.402, 10.304, 3.133], [7.503, 0.69, 0.664], [4.634, 9.904, 4.666], [3.072, 8.2, 5.509], [5.816, 4.138, 4.081], [7.829, 9.808, 2.783], [1.762, 1.981, 4.132], [2.573, 0.258, 6.221], [4.079, 6.233, 1.487], [10.052, 7.986, 1.468], [9.127, 7.061, 6.629], [0.472, 4.03, 5.488], [2.144, 7.814, 2.562], [5.733, 1.032, 2.407], [7.326, 10.304, 8.391], [9.731, 4.994, 3.555], [2.311, 8.57, 0.204], [10.006, 7.867, 4.256], [4.103, 2.821, 2.026], [6.448, 1.223, 6.467], [4.595, 4.358, 9.506], [1.56, 6.157, 4.467], [6.608, 7.097, 7.222], [7.295, 5.736, 9.746], [1.906, 3.756, 10.119], [4.509, 9.539, 7.442], [7.507, 8.938, 5.666], [7.943, 3.617, 5.256], [4.142, 9.734, 2.034], [1.03, 6.417, 7.049], [2.265, 10.001, 3.691]], "Si": [[3.718, 9.619, 5.99], [7.652, 7.366, 5.987]], "Ti": [[8.239, 4.248, 9.07], [3.402, 3.091, 9.053]], "Zr": [[6.077, 9.764, 1.434], [6.049, 6.482, 0.937], [7.692, 4.565, 3.322], [5.374, 0.728, 8.348]]}}, "structure_relaxed_by_dft": {"cubic_cell_side_angstrom": 10.513, "positions_angstrom": {"Hf": [[1.151, 0.484, 8.078], [2.146, 6.535, 0.974], [8.535, 7.949, 2.99], [8.854, 0.876, 9.571], [5.9, 3.156, 5.853], [0.758, 0.256, 4.856], [9.527, 2.957, 6.28], [9.094, 6.841, 0.045], [2.701, 2.639, 5.927], [1.069, 2.113, 0.511], [8.916, 1.01, 2.385], [6.105, 2.513, 1.092], [0.934, 5.098, 8.749], [6.734, 8.39, 8.915], [3.069, 6.042, 5.792], [10.334, 6.127, 5.193], [0.989, 3.918, 3.485], [4.148, 4.653, 2.906], [3.897, 8.251, 3.477], [1.304, 9.514, 1.842], [8.151, 0.167, 6.238], [3.736, 1.01, 3.1], [10.445, 8.148, 7.853], [5.405, 5.529, 8.113], [3.367, 8.136, 9.032]], "O": [[2.925, 4.159, 4.553], [7.609, 6.521, 4.567], [8.005, 6.225, 1.88], [6.048, 4.556, 1.662], [7.275, 8.191, 0.375], [8.664, 7.932, 8.882], [0.792, 1.763, 6.513], [5.259, 9.652, 9.84], [0.327, 6.985, 9.525], [1.847, 8.999, 8.031], [2.201, 0.826, 1.508], [4.348, 2.042, 4.849], [4.646, 4.674, 6.422], [10.163, 9.935, 8.941], [7.822, 2.761, 2.396], [5.208, 7.126, 9.601], [2.565, 1.284, 9.247], [9.199, 1.238, 4.825], [3.872, 6.799, 7.506], [6.856, 4.059, 7.664], [9.669, 4.332, 7.759], [2.333, 3.941, 7.6], [7.819, 2.795, 9.992], [4.279, 6.363, 4.162], [0.046, 2.681, 2.151], [4.241, 2.247, 7.424], [9.749, 4.907, 10.169], [5.126, 1.909, 9.917], [8.842, 1.561, 7.565], [10.251, 9.774, 6.4], [10.079, 0.558, 0.768], [5.888, 7.909, 2.485], [2.071, 4.815, 2.077], [0.075, 1.944, 9.267], [2.602, 6.259, 9.561], [10.382, 10.289, 3.123], [7.488, 0.703, 0.666], [4.625, 9.88, 4.654], [3.055, 8.171, 5.49], [5.788, 4.117, 4.068], [7.818, 9.81, 2.773], [1.76, 1.973, 4.117], [2.557, 0.254, 6.209], [4.065, 6.264, 1.495], [10.018, 7.989, 1.467], [9.111, 7.049, 6.615], [0.489, 4.009, 5.485], [2.13, 7.787, 2.559], [5.712, 1.032, 2.407], [7.331, 10.271, 8.367], [9.709, 4.956, 3.561], [2.289, 8.549, 0.202], [9.959, 7.844, 4.242], [4.094, 2.817, 2.013], [6.442, 1.225, 6.464], [4.588, 4.362, 9.499], [1.548, 6.12, 4.422], [6.595, 7.078, 7.213], [7.279, 5.729, 9.73], [1.909, 3.748, 10.092], [4.493, 9.52, 7.431], [7.487, 8.912, 5.636], [7.915, 3.603, 5.245], [4.134, 9.698, 2.023], [1.039, 6.394, 7.019], [2.263, 9.969, 3.678]], "Si": [[3.704, 9.589, 5.975], [7.634, 7.344, 5.976]], "Ti": [[8.22, 4.243, 9.047], [3.414, 3.077, 9.049]], "Zr": [[6.076, 9.752, 1.435], [6.031, 6.476, 0.935], [7.667, 4.555, 3.324], [5.371, 0.727, 8.329]]}}, "run_times": ["melt and quench on the learned potential PET-MAD-S 1.6 (with VASP's single points, to correct its pressure), 6 runs (99 to 102 atoms): 6,483 to 7,945 s each on 4 vCPUs (AMD EPYC).", "r²SCAN+rVV10 relaxation in VASP, 6 runs (99 to 102 atoms): 347 to 5,241 s each on 16 vCPUs (AMD EPYC, Intel Xeon).", "r²SCAN response to a field in VASP, 4 runs (99 to 102 atoms): 1,758 to 2,699 s each on 16 vCPUs (AMD EPYC).", "r²SCAN+rVV10 force constants in VASP, 4 runs (99 to 102 atoms): 718 to 1,250 s each on 16 vCPUs (AMD EPYC, Intel Xeon).", "r²SCAN+rVV10 elastic constants in VASP, 6 runs (99 to 102 atoms): 1,167 to 1,850 s each on 16 vCPUs (AMD EPYC, Intel Xeon).", "HSE06 levels in VASP, 4 runs (99 to 102 atoms): 203 to 352 s each on 16 vCPUs (AMD EPYC, Intel Xeon).", "r²SCAN optical spectrum in VASP, 4 runs (99 to 102 atoms): 822 to 1,196 s each on 16 vCPUs (AMD EPYC, Intel Xeon)."]}